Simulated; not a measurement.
{"formula": "SrNH", "space_group": "Pnma", "property": "point defect", "of": {"defect": "La on Sr's site"}, "method": {"name": "HSE06 supercell at one k-point, with the atoms held where r²SCAN left them after a search in PBEsol, and corrected for its size", "program": "VASP 6.6.1, with our DFT code for the band gap and the permittivities, and pydefect 0.10.1 for the correction"}, "notes": ["Charges from +1 to −1 were calculated, in a supercell of 72 atoms whose images lie 10.2 Å apart. There, at one mean-value k-point, away from Γ, VASP relaxed ten defect structures with PBEsol, and then, with r²SCAN, the best at each charge that the defect held. A relaxation stops, often at its first step in the second functional, once it is predicted to gain under 4 meV more in the first or 8 meV in the second, and that gain is counted. One that runs out of steps may have up to 50 meV left. The size correction (after Kumagai and Oba) uses a static permittivity of 18 to 45 by axis.", "Only the nearest neighbours are listed, so longer bonds may be left out.", "The remaining notes are on the crystal's structure and ground state.", "The gap in r²SCAN is typically 20 to 30% too narrow, by our tests."], "caution": "Some of these results are doubtful; see the notes after them.", "values": {"host_band_gap_eV": 3.17, "stable_charges": [1, 0], "transition_levels": [{"charges": "+1/0", "above_valence_band_eV": 3.17, "below_conduction_band_eV": 0.0, "kind": "shallow donor"}]}, "structure": {"cell": {"a": 7.535, "b": 3.945, "c": 5.6}, "sites": [["Sr", "4c", 0.1472, 0.25, 0.1918], ["N", "4c", 0.1156, 0.25, 0.7371], ["H", "4c", 0.018, 0.25, 0.6084]], "relaxed_in": "r²SCAN", "starting_structure": "a calculated one from the Materials Project"}, "ground_state": {"method": "r²SCAN", "program": "our DFT code", "energy_above_hull_meV_per_atom": 0, "magnetic_order": "none"}, "notes_on_the_results": {"notes": ["VASP then ran HSE06 on two of the defect's structures and on the perfect cell, with the atoms held. Those are the states that were stable in r²SCAN or might become so, with any other spin that lay lowest in PBEsol but that neither of the two could hold, and the hybrid hasn't tested any other charge. The valence-band top is the perfect cell's highest level, moved by r²SCAN's step from its k-point to the true top, and the gap of 3.2 eV is HSE06's by our DFT code.", "As the Fermi level rises through the gap, the defect's charge goes from +1 to 0. (+1/0) is shallow: no deeper state of its electron was found, and a hydrogen-like model with a calculated band mass of 0.65 free-electron masses binds it by under 0.01 eV. No negative state was found to be stable in the gap.", "Counting from the valence-band top, the study from r²SCAN's energies, in the same gap, has (+1/0) shallow, under 0.01 eV from the conduction-band bottom by a hydrogen-like model.", "At a charge of +1, it has 6 N at 2.38 to 2.89 Å and 3 H at 2.59 to 2.65 Å, where Sr had 3 H at 2.53 to 2.59 Å and 6 N at 2.56 to 3.06 Å.", "In HSE06 some of the charge is in a band at a charge of 0, so that state is left out.", "Where La has a partly filled d or f shell, its levels are less sure, since its structures and spins come from semilocal functionals, and a hybrid too can misplace such a shell. At a charge of −1 the extra electrons spread widely from each of the search's usual starting structures that settled in PBEsol, whose conduction band lies too low. So four distorted starting structures were relaxed again at a k-point where that band lies 0.48 eV higher. None gave a settled structure with those electrons localised in the gap. A DX centre isn't ruled out.", "These further numbers aren't settled. A state at a charge of 0 isn't counted, since some of the charge is in a band. If it is counted, then by HSE06's own states, at +1 and 0, (+1/0) lies 0.03 eV inside the conduction band. The energy of so spread an electron depends on the cell. At its one k-point, the perfect crystal's lowest empty level lies 0.34 eV above the conduction-band bottom, and the electron gains up to 0.13 eV by exchange with itself.", "A shallow level's depth isn't the hybrid's own, since the model takes its mass and permittivity from the study in r²SCAN. HSE06 often makes so wide a gap too narrow, by a few tenths of an eV or, in the widest, by over 2 eV, so levels may lie further from one edge or both than is given, and one just inside the true gap may be missed.", "The remaining notes are on the crystal's structure and ground state.", "Learned potentials relaxed some other structures of this formula and put them higher, and DFT didn't calculate them, so one may still be lower."], "on_the_method": {"known_error": "Twenty donors' levels were 0.13 eV from measured ones on average, but the eight deeper than 0.1 eV were 0.3 off and the worst 1.2."}}, "run_times": {"this_property": ["Our DFT code, r²SCAN single point (12 atoms, 48 k-points): 6 s on 4 vCPUs (Intel Xeon).", "Our DFT code, HSE06 single point with band energies (12 atoms, 64 k-points, bands at 1 k-point): 32 s on 16 vCPUs (AMD EPYC).", "Our DFT code, r²SCAN single point with band energies (12 atoms, 108 k-points, bands at 4 k-points): 8 s on 4 vCPUs (Intel Xeon).", "Our DFT code, r²SCAN DFPT Γ-point phonons, permittivity and Born charges with their ground state (12 atoms, 96 k-points, further k-points of its own for the field's response): 24 s on 16 vCPUs (AMD EPYC).", "pydefect, finite-size charge corrections, 12 runs: 2 to 5 s each on 4 vCPUs, summing to 44 s.", "Its runs, timed or not, include those on the perfect crystal, and the semilocal search for the defect's structures."]}}